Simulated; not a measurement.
{"formula": "FeCuSb2", "space_group": "P-3m1", "property": "altermagnetism and spin splitting", "method": {"name": "r²SCAN", "program": "dft", "known_error": "Its classing of a given order agreed with a second analysis for all 137 antiferromagnets in our tests, so it is as sure as the calculated order and structure."}, "notes": ["The values leave out spin–orbit coupling.", "The remaining notes are on the crystal's structure and ground state.", "r²SCAN puts the magnetic metals Cr, Fe and Co too low in energy beside many of their compounds, so one that has been made can seem unstable, most of all where that element is among its competing phases.", "r²SCAN can give a metal moments that are too large, or that the real one lacks, and can choose the wrong order."], "caution": "The crystal's structure or ground state is in some doubt; see the notes after the results.", "values": {"is_altermagnet": false, "largest_spin_moment_within_a_sphere_μB": 2.59}, "structure": {"cell": {"a": 4.151, "c": 5.18}, "sites": [["Fe", "1a", 0, 0, 0], ["Cu", "1b", 0, 0, 0.5], ["Sb", "2d", "1/3", "2/3", 0.2342]], "relaxed_in": "r²SCAN", "starting_structure": "a calculated one from the Alexandria database"}, "ground_state": {"method": "r²SCAN", "program": "dft", "energy_above_hull_meV_per_atom": 90, "magnetic_order": "antiferromagnetic"}, "notes_on_the_results": {"notes": ["In the calculated order, spins are opposed in 2/3 of the Fe–Fe pairs at 4.15 Å and in all at 5.18 Å. The real crystal's pattern can be another.", "It isn't an altermagnet, since a translation takes one spin's atoms to the other's, which makes the two spins' bands the same at every k-point. None of the orders that were searched is one.", "The remaining notes are on the crystal's structure and ground state.", "In its magnetic order, a distortion strains the crystal by up to 0.7% and shifts atoms by up to 0.02 Å, which is averaged out in the structure that is given."]}}